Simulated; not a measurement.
{"capacitor": "A film of polar (Pca2₁) Hf₀.₅Zr₀.₅O₂ (001), 8 cation planes thick, at the polar bulk's lattice, between Hf-ended HfN(111) electrodes", "model": "It's a periodic stack at 0 K, which starts as one domain with abrupt, coherent interfaces, though the search may move their outermost anions. One slab of the electrode joins the film's top to the next image's bottom, which shorts the capacitor. The cell's area is 79.2 Å², each plane has 6 of the film's cations, and the electrodes are strained onto it. The alloy is one ordered arrangement, with the same composition in every layer, so its gap can differ from a random alloy's. Unless a change is named, the film starts stoichiometric, with each face ending in half of a plane of O, one for each outermost cation. Polarisation is counted from the cubic fluorite's, with every O kept between its two planes of cations.", "method": "Plane-wave PAW DFT in VASP 6.6.1 at 520 eV, with 2 irreducible k-points, Gaussian smearing of 0.15 eV and no spin. For each face the learned potential PET-MAD proposed structures, from a basin-hopping search of the registry and the outermost atoms' places, at one orientation of the electrode. Where it found several low ones, they were ranked by three DFT steps each, in a film of 6 cation planes whose middle was held as in the bulk. The whole stack's atoms and its third cell vector were then relaxed in r²SCAN+rVV10, with PET-MAD proposing the steps. Every other method is a single point on that structure. A barrier is the distance from the Fermi level to the film's band edge, extrapolated to its outermost cations along the straight line of the electrostatic potential at its middle's atoms, whose slope is the field. In a polar (001) fluorite that line is fitted with a tail from each face, which falls to 31% a plane, so its field is the one that the middle would have without the faces' distortions. r²SCAN+rVV10's edges are those of a crystal that repeats the film's middle, on a Γ-centred mesh and without spin–orbit coupling. Each other method's edges are those, moved by its difference from r²SCAN+rVV10 in the bulk. r²SCAN+rVV10, PBEsol, LDA and RPBE, whose gaps are too small, are each self-consistent in the whole stack, as is TASK, whose gap is wider. The values with HSE06's edges keep r²SCAN+rVV10's potential and Fermi level in the stack. The polarisation is the Berry phase of the crystal that repeats the middle, and the displacement field adds the electrons' response to the film's field, by PBEsol's optical permittivity. A layer's offset is null where it lacks a fifth or more of the bulk's anions. A contact is a pair within 1.2 times the sum of its covalent radii, and isn't a bond where anions lie between two metals.", "known_errors": "These ideal interfaces miss our marks against measured ones, which are rough, oxidised and full of defects. Our 52 barriers with HSE06's edges are a mean of 0.6 eV (28%) off, counting three that we couldn't calculate as wholly wrong, and their changes between electrodes 0.47 eV (94%), with 71% of signs right. In GaN the Fermi level always came out too near the valence band, by up to 1.2 eV. In our own tests, HSE06 in the whole stack differed from its edges alone by a mean of 0.15 eV, and by up to 0.7 (25%). An electrode twice as thick moved two stacks' barriers by up to 0.07 eV (3%), and Quantum ESPRESSO matched VASP's PBEsol barriers to a mean of 0.01 eV (under 1%). The barriers' changes on switching also miss our mark. Eight are a mean of 0.7 eV (130%) from measured ones, which is worse than guessing no change. SrRuO₃'s screening length on BaTiO₃ is 2.1 and 3.4 times two measured ones. An electrode twice as thick moved two stacks' changes by 0.05 eV (14 and 10%). Faces of nearly the same energy can have very different barriers, and the search can miss a lower one. Between HfO₂, Hf₀.₅Zr₀.₅O₂ and ZrO₂ on one electrode, beyond the usual shift between those films, 30% of the barriers differed by over 0.25 eV (14% of their mean), and the worst by 2.5 eV, which can reverse the change on switching. So such a difference may come from the face that was found, and not from the film or electrode.", "numerical_checks": "The relaxation took 20 DFT points, and left a largest force of 0.051 eV/Å. With the faces' tails fitted, r²SCAN+rVV10's voltage across the film, as the top's barrier less the bottom's, is -0.53 V, where a plain line gives -0.34. A single point with spin ended with moments of up to 0.17 µB, on Zr, and an energy 0.037 eV a cell lower. A finer k-mesh moves PBEsol's barriers by up to 0.006 eV (0.1% of its gap), and the voltage across the film from -0.480 to -0.470 V (by 2%). Spin moves r²SCAN+rVV10's barriers by up to 0.005 eV (0.1% of its gap), and the voltage across the film from -0.527 to -0.519 V (by 2%).", "doubts": ["The electrode is strained by up to 5.3%."], "the_film's_bulk": {"lattice": "stress-free", "atoms_in_its_cell": 12, "that_cell's_r²SCAN+rVV10_edges_A": [5.245, 5.035, 5.057], "angles_deg": [90.0, 90.0, 90.0], "gaps_eV": {"r²SCAN+rVV10": 4.59, "PBEsol": 4.03, "LDA": 3.97, "RPBE": 4.14, "TASK": 5.33, "HSE06": 5.75}, "the_polar_phase's_r²SCAN+rVV10_polarisation_across_the_film_uC_per_cm2": 54.7, "its_PBEsol_optical_permittivity": 5.22}, "the_electrodes": {"crystal": "rock-salt HfN", "face": "Hf-ended HfN(111)", "r²SCAN+rVV10_bulk_a_b_c_A": [4.513, 4.513, 4.513], "principal_strains_to_fit_the_film_percent": [-5.1, -5.3], "atomic_planes": 7, "atoms_in_its_first_plane": {"Hf": 10}}, "on_switching": {"about": "The downward state is the upward one inverted. Each polarity has its own lowest interfaces, so these include any change in their bonding or registry, which a real electrode may not follow. The effective screening length is ε₀ times the barrier's change over the displacement field's, and is negative where that bonding outweighs the imperfect screening.", "either_electrode": {"electron_barrier_with_the_polarisation_pointing_away_less_towards_it_eV": {"r²SCAN+rVV10": 0.53, "PBEsol": 0.48, "LDA": 0.45, "RPBE": 0.49, "TASK": 0.58, "the_methods_agree_in_sign": "yes", "PBEsol_on_a_finer_k-mesh": 0.47, "r²SCAN+rVV10_with_spin": 0.52}, "r²SCAN+rVV10_effective_screening_length_A": 0.048}}, "polarised_upwards": {"outcome": "It stays polar, with 91% of the bulk's polarisation across its middle, though at a face it became distorted.", "between_the_outermost_cation_planes_A": 17.46, "barriers_at_the_bottom_and_top_eV": {"HSE06's edges on r²SCAN+rVV10's line-up": {"for_electrons": [1.36, 0.83], "for_holes": [4.38, 4.91]}, "r²SCAN+rVV10": {"for_electrons": [0.94, 0.41], "for_holes": [3.64, 4.17]}, "PBEsol": {"for_electrons": [0.8, 0.32], "for_holes": [3.21, 3.69]}, "LDA": {"for_electrons": [0.76, 0.31], "for_holes": [3.2, 3.65]}, "RPBE": {"for_electrons": [0.83, 0.34], "for_holes": [3.3, 3.79]}, "TASK": {"for_electrons": [1.12, 0.53], "for_holes": [4.2, 4.78]}, "PBEsol_on_a_finer_k-mesh": {"for_electrons": [0.8, 0.33], "for_holes": [3.22, 3.69]}, "r²SCAN+rVV10_with_spin": {"for_electrons": [0.93, 0.41], "for_holes": [3.65, 4.17]}}, "upward_field_in_the_film_MV_per_cm": {"r²SCAN+rVV10": -3.0, "PBEsol": -2.7, "LDA": -2.6, "RPBE": -2.8, "TASK": -3.3}, "r²SCAN+rVV10_in_the_middle": {"upward_polarisation_of_its_structure_at_no_field_uC_per_cm2": 49.6, "upward_displacement_field_uC_per_cm2": 48.2, "strain_across_the_film_percent": 0.2}, "r²SCAN+rVV10_cation_planes_from_the_bottom": {"height_A": [0.0, 2.49, 5.03, 7.56, 10.1, 12.63, 15.14, 17.46], "cations'_offset_above_their_layer's_anions_A": [null, 0.25, 0.26, 0.26, 0.26, 0.26, 0.18, null], "that_offset_in_the_bulk_A": [0.29, 0.29, 0.29, 0.29, 0.29, 0.29, 0.29, 0.29], "states_at_the_Fermi_level_per_eV_and_cation": [0.21, 0.019, 0.0015, 0.00033, 0.00093, 0.013, 0.056, 0.36], "nearest_phase_of_each_pair_of_neighbouring_layers": ["polar upwards", "polar upwards", "polar upwards", "polar upwards", "polar upwards", "polar upwards", "distorted"], "cations'_mean_Bader_charge_e": [2.26, 2.67, 2.67, 2.67, 2.67, 2.63, 2.56, 1.99]}, "r²SCAN+rVV10_interfaces": {"bottom": {"outermost_cations_to_the_electrode's_first_plane_A": 2.89, "that_plane's_buckling_A": 0.19, "outermost_non-metals'_heights_beyond_those_cations_A": {"O": [1.41, 1.42, 1.43, 1.49, 1.55, 1.61]}, "contacts_from_the_film_to_the_electrode": [{"pair": "O–Hf", "per_nm2": 22.7, "shortest_and_mean_A": [2.18, 2.25]}, {"pair": "Hf–Hf", "per_nm2": 12.6, "shortest_and_mean_A": [3.03, 3.51]}, {"pair": "Zr–Hf", "per_nm2": 11.4, "shortest_and_mean_A": [3.09, 3.46]}], "Bader_charge_of_the_electrode's_nearer_half_e_per_nm2": 5.57, "outermost_non-metals'_mean_Bader_charges_e": {"O": -1.39}, "search": "PET-MAD relaxed 192 structures, and DFT tried 4. In J/m² over the chosen one they had 0.00, 0.01, 0.02, 0.08 in r²SCAN+rVV10, roughly, and 0.00, 0.00, 0.04, 0.09 on PET-MAD."}, "top": {"outermost_cations_to_the_electrode's_first_plane_A": 2.77, "that_plane's_buckling_A": 0.25, "outermost_non-metals'_heights_beyond_those_cations_A": {"O": [1.23, 1.25, 1.28, 1.32, 1.46, 1.5]}, "contacts_from_the_film_to_the_electrode": [{"pair": "O–Hf", "per_nm2": 22.7, "shortest_and_mean_A": [2.17, 2.26]}, {"pair": "Hf–Hf", "per_nm2": 12.6, "shortest_and_mean_A": [3.02, 3.35]}, {"pair": "Zr–Hf", "per_nm2": 15.1, "shortest_and_mean_A": [3.03, 3.55]}], "the_film_is_reconstructed_here": "Its atoms under the outermost cations lie up to 0.9 Å from the bulk's sites.", "Bader_charge_of_the_electrode's_nearer_half_e_per_nm2": 5.38, "outermost_non-metals'_mean_Bader_charges_e": {"O": -1.39}, "search": "PET-MAD relaxed 192 structures, and DFT tried 4. In J/m² over the chosen one they had 0.01, 0.00, 0.05, 0.04 in r²SCAN+rVV10, roughly, and -0.00, 0.00, 0.02, 0.06 on PET-MAD."}}, "r²SCAN+rVV10_structure": {"formula": "O96Hf64Zr24N30", "cell_A": [[5.245, 0.0, 0.0], [0.005, 15.105, 0.0], [1.484, 5.506, 31.279]], "only_these_atoms_are_printed": "those from 0.7 Å inside the outermost cations' planes to 3.7 Å outside", "atoms_x_y_z_A": "Hf 1.72 12.64 -2.97; Hf 4.36 11.15 -2.96; Hf 4.29 5.11 -2.93; Hf 1.65 6.64 -2.91; Hf 4.36 14.14 -2.91; Hf 1.76 9.63 -2.90; Hf 4.34 8.12 -2.86; Hf 1.70 3.62 -2.86; Hf 1.71 0.56 -2.83; Hf 4.33 2.10 -2.78; O 3.45 12.61 -1.61; O 0.88 11.12 -1.55; O 3.58 9.63 -1.49; O 3.48 3.75 -1.43; O 0.89 13.97 -1.42; O 0.81 8.35 -1.41; Zr 2.41 7.57 -0.06; Hf 5.07 10.00 -0.03; Zr 2.41 2.52 -0.02; Hf 5.04 4.96 0.01; Hf 5.04 0.01 0.03; Zr 2.29 12.61 0.07; Zr 2.46 0.13 17.21; Hf 4.94 12.39 17.46; Hf 4.88 7.36 17.47; Hf 4.99 2.72 17.51; Zr 2.29 4.99 17.51; Zr 2.25 10.15 17.59; O 1.50 2.93 18.69; O 4.05 10.80 18.70; O 1.36 12.09 18.73; O 3.99 1.35 18.78; O 4.08 13.61 18.92; O 1.46 15.10 18.96; Hf 0.54 4.56 20.06; Hf 3.16 3.02 20.14; Hf 3.21 6.11 20.22; Hf 0.57 10.60 20.22; Hf 0.58 1.53 20.24; Hf 3.17 12.12 20.25; Hf 3.26 9.13 20.25; Hf 0.59 13.62 20.29; Hf 3.22 0.00 20.30; Hf 0.63 7.62 20.31"}}, "run_times": ["r²SCAN+rVV10 relaxation of the film's bulk crystal in VASP (12 atoms): 974 s on 32 vCPUs (AMD EPYC).", "r²SCAN+rVV10, PBEsol, LDA, RPBE, TASK band edges of the film's bulk crystal in VASP (12 atoms): 110 s on 32 vCPUs (AMD EPYC).", "HSE06 band edges of the film's bulk crystal in VASP (12 atoms): 2,856 s on 32 vCPUs (AMD EPYC).", "r²SCAN+rVV10 Berry phases and PBEsol optical permittivity of the film's bulk crystal in VASP (12 atoms): 1,084 s on 32 vCPUs (AMD EPYC).", "r²SCAN+rVV10 relaxation of an electrode's bulk crystal in VASP (8 atoms): 1,082 s on 16 vCPUs (AMD EPYC).", "search for an interface's structure with the learned potential PET-MAD, 2 runs (142 atoms): 671 to 849 s each on 32 vCPUs (Intel Xeon).", "first relaxation of a capacitor with the learned potential PET-MAD, 8 runs (178 to 214 atoms): 19 to 24 s each on 8 vCPUs (AMD EPYC, Intel Xeon).", "r²SCAN+rVV10 relaxation of a capacitor in VASP, with steps from PET-MAD, 9 runs (178 to 214 atoms): 2,086 to 5,439 s each on 32 vCPUs (AMD EPYC, Intel Xeon).", "r²SCAN+rVV10 single point of a capacitor in VASP, with Bader charges by critic2 (214 atoms): 2,091 s on 32 vCPUs (AMD EPYC).", "PBEsol, LDA, RPBE single points of a capacitor in VASP (214 atoms): 1,472 s on 32 vCPUs (AMD EPYC).", "PBEsol single point of a capacitor in VASP (214 atoms): 1,766 s on 32 vCPUs (AMD EPYC).", "r²SCAN+rVV10 single point of a capacitor with spin in VASP (214 atoms): 3,571 s on 32 vCPUs (AMD EPYC).", "TASK single point of a capacitor in VASP (214 atoms): 1,430 s on 32 vCPUs (AMD EPYC).", "r²SCAN+rVV10 band edges and Berry phase of a crystal that repeats the film's middle in VASP (12 atoms): 108 s on 32 vCPUs (AMD EPYC)."]}